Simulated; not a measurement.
{"formula": "NaCaB5O6(OH)6·5H2O", "space_group": "P-1", "property": "relaxed structure and ground state", "method": {"name": "PBEsol", "program": "dft", "in_general": "The crystal is relaxed with density functional theory in a plane-wave PAW code, using PBEsol, a GGA functional, with spin. DFT starts from a learned potential's guess (PET-MAD or PET-OMat) where that lies near the starting structure, and from the starting structure too where the guess goes far. A few collinear magnetic orders are tried wherever a moment survives, and the relaxation keeps the starting symmetry unless such an order lowers it. All this is at 0 K, for perfectly ordered crystals, without zero-point energy, spin–orbit coupling, a Hubbard U or long-range dispersion forces."}, "values": {"volume_Å3_per_atom": 8.19, "density_g_per_cm3": 2.05, "formation_energy_eV_per_atom": -1.721, "band_gap_eV": 5.27, "least_direct_gap_eV": 5.34, "magnetic_order": "none"}, "structure": {"cell": {"a": 6.549, "b": 8.636, "c": 12.671, "alpha": 104.72, "beta": 90.61, "gamma": 108.24}, "sites": [["Na", "2i", 0.2463, 0.4691, 0], ["Ca", "2i", 0.2967, 0.1432, 0.5242], ["H", "2i", 0.0273, 0.7825, 0.5574], ["H", "2i", 0.0991, 0.5888, 0.8402], ["H", "2i", 0.0668, 0.0833, 0.7071], ["H", "2i", 0.1011, 0.089, 0.9204], ["H", "2i", 0.1255, 0.1465, 0.1015], ["H", "2i", 0.1218, 0.408, 0.3317], ["H", "2i", 0.1267, 0.824, 0.8225], ["H", "2i", 0.1662, 0.4327, 0.6296], ["H", "2i", 0.3029, 0.0753, 0.7285], ["H", "2i", 0.3465, 0.1864, 0.9736], ["H", "2i", 0.2952, 0.5895, 0.5072], ["H", "2i", 0.3246, 0.7963, 0.0927], ["H", "2i", 0.3306, 0.792, 0.9625], ["H", "2i", 0.4176, 0.5361, 0.6472], ["H", "2i", 0.3885, 0.3557, 0.7992], ["H", "2i", 0.4942, 0.4463, 0.1832], ["B", "2i", 0.1039, 0.6443, 0.2282], ["B", "2i", 0.2232, 0.763, 0.4301], ["B", "2i", 0.2037, 0.1874, 0.2723], ["B", "2i", 0.3309, 0.9452, 0.2979], ["B", "2i", 0.4297, 0.8241, 0.7725], ["O", "2i", 0.0032, 0.4875, 0.8616], ["O", "2i", 0.0567, 0.1153, 0.1677], ["O", "2i", 0.0744, 0.8377, 0.497], ["O", "2i", 0.0933, 0.6224, 0.3322], ["O", "2i", 0.1331, 0.3082, 0.352], ["O", "2i", 0.1914, 0.1816, 0.9829], ["O", "2i", 0.2153, 0.7937, 0.2076], ["O", "2i", 0.1991, 0.0559, 0.3261], ["O", "2i", 0.2238, 0.1497, 0.7105], ["O", "2i", 0.2458, 0.7647, 0.8225], ["O", "2i", 0.3045, 0.4431, 0.5953], ["O", "2i", 0.3514, 0.7014, 0.493], ["O", "2i", 0.3803, 0.8975, 0.3946], ["O", "2i", 0.3966, 0.7678, 0.0242], ["O", "2i", 0.4281, 0.2664, 0.2422], ["O", "2i", 0.4655, 0.9704, 0.743], ["O", "2i", 0.4796, 0.4612, 0.853]], "relaxed_in": "PBEsol", "starting_structure": "a measured one from the Crystallography Open Database", "before_relaxation": {"space_group": "P-1", "cell": {"a": 6.678, "b": 8.816, "c": 12.87, "alpha": 104.98, "beta": 90.36, "gamma": 109.05}, "sites": [["Na", "2i", 0.2438, 0.4774, 0.0015], ["Ca", "2i", 0.3042, 0.1422, 0.5256], ["H", "2i", 0.025, 0.807, 0.545], ["H", "2i", 0.078, 0.555, 0.842], ["H", "2i", 0.088, 0.092, 0.718], ["H", "2i", 0.113, 0.12, 0.931], ["H", "2i", 0.122, 0.134, 0.127], ["H", "2i", 0.128, 0.379, 0.331], ["H", "2i", 0.147, 0.811, 0.813], ["H", "2i", 0.229, 0.439, 0.627], ["H", "2i", 0.285, 0.086, 0.73], ["H", "2i", 0.294, 0.192, 0.973], ["H", "2i", 0.302, 0.603, 0.478], ["H", "2i", 0.336, 0.798, 0.078], ["H", "2i", 0.338, 0.809, 0.979], ["H", "2i", 0.418, 0.513, 0.634], ["H", "2i", 0.421, 0.392, 0.816], ["H", "2i", 0.487, 0.445, 0.165], ["B", "2i", 0.1005, 0.6536, 0.23], ["B", "2i", 0.2166, 0.7656, 0.4263], ["B", "2i", 0.2179, 0.1891, 0.276], ["B", "2i", 0.3315, 0.9494, 0.2998], ["B", "2i", 0.4276, 0.8263, 0.7697], ["O", "2i", 0.0025, 0.4776, 0.8597], ["O", "2i", 0.0631, 0.1132, 0.1772], ["O", "2i", 0.0735, 0.842, 0.4932], ["O", "2i", 0.0888, 0.6299, 0.3308], ["O", "2i", 0.1639, 0.3183, 0.3531], ["O", "2i", 0.185, 0.1925, 0.9794], ["O", "2i", 0.2071, 0.8015, 0.211], ["O", "2i", 0.216, 0.065, 0.3323], ["O", "2i", 0.224, 0.1462, 0.7106], ["O", "2i", 0.2405, 0.7617, 0.813], ["O", "2i", 0.3302, 0.4293, 0.6021], ["O", "2i", 0.3317, 0.7008, 0.4915], ["O", "2i", 0.3792, 0.8976, 0.3934], ["O", "2i", 0.3893, 0.7748, 0.0235], ["O", "2i", 0.4333, 0.2591, 0.2398], ["O", "2i", 0.4664, 0.9711, 0.7424], ["O", "2i", 0.487, 0.4707, 0.8586]]}}, "measured": ["The calculation began from the structure of COD 9000600 (Ghose et al., American Mineralogist 63, 160, 1978)."], "notes_on_the_results": {"notes": ["Relaxed NaCaB₅O₆(OH)₆·5H₂O: space group P-1, 80 atoms in the primitive cell, 8.19 Å³ per atom, 2.05 g/cm³", "Neighbours: Na has 6 O at 2.35 to 2.45 Å [NaO₆ octahedron, angles 80 to 108°]. Ca has 8 O at 2.32 to 2.54 Å [1 more O at 3.23 Å]. H1, H2, H5, H8, H9, H10 and H12 have 1 O at 1.00 to 1.01 Å, and face 1 O at 1.60 to 1.73 Å (O–H···O 161 to 172°). H3, H4, H6, H11, H13, H14, H15 and H16 have 1 O at 0.98 to 1.00 Å, and face 1 O at 1.75 to 1.92 Å (O–H···O 149 to 176°). H7 has 1 O at 1.06 Å, and faces 1 O at 1.45 Å (O–H···O 170°). B1 and B5 have 3 O at 1.36 to 1.38 Å. B2, B3 and B4 have 4 O at 1.45 to 1.52 Å. O1 has 1 H at 1.01 Å, 1 B at 1.38 Å and 2 Na at 2.42 and 2.45 Å. O2, O5 and O10 have 1 H at 0.98 to 1.06 Å and 1 B at 1.38 to 1.50 Å. O3 has 1 H at 1.00 Å, 1 B at 1.49 Å and 2 Ca at 2.50 and 2.51 Å. O4, O7, O15 and O16 have 2 B at 1.36 to 1.52 Å (120 to 123° apart). O6 and O14 have 2 H at 0.99 to 1.01 Å (107 to 111° apart) and 1 Na at 2.35 to 2.39 Å. O8 has 2 B at 1.46 Å (123° apart) and 1 Ca at 2.45 Å. O9 and O11 have 2 H at 0.99 to 1.01 Å (105 to 107° apart) and 1 Ca at 2.40 to 2.50 Å. O12 has 1 H at 0.98 Å, 1 B at 1.45 Å and 1 Ca at 2.32 Å. O13 has 2 B at 1.45 and 1.46 Å (121° apart) and 2 Ca at 2.50 and 2.54 Å. O17 has 2 H at 0.99 Å (107° apart) and 2 Na at 2.40 and 2.42 Å (Na–O–Na 83°). The shortest Na–Na distance is 3.20 Å and Ca–Ca 3.84 Å.", "The strongest bonds, judged by their lengths, form layers, and the shortest contact between those is H–O at 1.60 Å. Between atoms other than H it is O–O at 2.60 Å.", "DFT ends in this structure both from the starting structure and from a learned potential's guess.", "Formation energy: −1.721 eV per atom, from bcc Na (space group Im-3m), fcc Ca (space group Fm-3m), H₂ molecules, α-rhombohedral B (space group R-3m) and O₂ molecules.", "Magnetism: no moments survive from a start with parallel spins.", "Band gap (PBEsol): 5.27 eV, indirect, from the zone-boundary point k = (0.5, −0.5, 0) to Γ. The least direct gap is 5.34 eV, at Γ. Here k is in the reciprocal axes of the conventional cell."]}, "run_times": {"this_calculation": ["The learned potential PET-MAD, first guess at the structure, which DFT may not use (80 atoms): 41 s on 4 vCPUs (AMD EPYC).", "PBEsol single point, 2 runs (80 atoms, 18 k-points, spin-polarised): 20 to 21 s each on 16 vCPUs.", "PBEsol relaxation, 4 runs (80 atoms): from 17 s (12 k-points, 6 steps) to 42 s (64 k-points, 2 steps) on 16 vCPUs (AMD EPYC), summing to 2.0 min.", "PBEsol single point with band energies, 2 runs (80 atoms, 18 k-points): 15 s (bands at 36 k-points) and 37 s (bands at 93 k-points) on 16 vCPUs (AMD EPYC).", "Together these used 60 vCPU-minutes."]}}